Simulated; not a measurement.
{"formula": "BaSnSi3O9", "space_group": "P-6c2", "property": "band gap under pressure", "method": {"name": "r²SCAN, from cells of slightly less and more volume with the shape and atoms relaxed, at 0 K", "program": "dft", "known_error": "In our tests of r²SCAN on nine mostly stiff crystals without moments, the gap's dE/d ln V was on average 1.0 eV from the measured one and its dE/dP 7 meV per GPa, though a soft crystal's error per GPa can be many times that."}, "notes": ["The slopes leave out spin–orbit coupling, which can change them.", "The remaining notes are on the crystal's structure and ground state.", "The gap in r²SCAN is typically 20 to 30% too narrow, by our tests."], "structure": {"cell": {"a": 6.753, "c": 9.888}, "sites": [["Ba", "2a", 0, 0, 0], ["Sn", "2c", "1/3", "2/3", 0], ["Si", "6k", 0.4479, 0.0503, 0.25], ["O", "6k", 0.4173, 0.2774, 0.25], ["O", "12l", 0.0873, 0.41, 0.1144]], "relaxed_in": "r²SCAN", "starting_structure": "a measured one from the Crystallography Open Database"}, "values": {"gap_slope_with_pressure_meV_per_GPa": 57.1, "gap_slope_with_log_volume_eV": -6.79, "least_direct_gap_slope_with_log_volume_eV": -6.84, "hydrostatic_bulk_modulus_GPa": 119}, "ground_state": {"method": "r²SCAN", "program": "dft", "energy_above_hull_meV_per_atom": 0, "band_gap_eV": 4.66, "band_gap_with_spin_orbit_eV": 4.66, "magnetic_order": "none"}, "notes_on_the_results": {"notes": ["With 2% less and more volume (steps of 0.02 in ln V), and the shape and atoms relaxed, the pressure changes by +2.49 and −2.27 GPa, which is a bulk modulus of 119 GPa. Each 1% of volume changes a by 0.36% and c by 0.28%.", "The r²SCAN gap changes by +133 meV when squeezed and by −138 meV when stretched, so dE/d ln V is −6.79 eV and dE/dP is 57.1 meV per GPa.", "The least direct gap changes by +135 meV when squeezed and by −139 meV when stretched, so its dE/d ln V is −6.84 eV and its dE/dP is 57.5 meV per GPa."]}, "run_times": {"this_property": ["r²SCAN relaxation in a fixed cell, 5 runs (28 atoms, 144 k-points): from 19 s (2 steps) to 32 s (5 steps) on 16 vCPUs (AMD EPYC), summing to 2.2 min.", "r²SCAN single point with band energies, 3 runs (28 atoms, 48 k-points): from 16 s (bands at 35 k-points) to 18 s (bands at 34 k-points) on 16 vCPUs (AMD EPYC), summing to 50 s.", "Together these used 49 vCPU-minutes."]}}